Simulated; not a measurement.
{"series": "Al0.75Sc0.25N with n Si on cation sites and n C on anion sites, in a cell of 48 formula units, stress-free", "what_changes": "the number n", "about": "These values are gathered from the members' own records, and the series may have further members that aren't given here. A pair of members is compared in the methods that have both. The methods disagree on it if two put it in opposite orders, each by more than any stated margin, and it's otherwise too close to tell if one is within that margin. Signs are counted likewise. A percentage is null where the mean size is within the margin. Agreement between methods doesn't show that they're right.", "quantities": [{"quantity": "the rock salt phase's energy over the wurtzite phase's, in meV per formula unit", "methods_and_checks": ["DFT, from structures that the learned potential PET-MAD proposed. Each semilocal functional has its own relaxations, and any other method is a single point on those of r²SCAN+rVV10. Rock salt's cations are always quasi-random. The nearest checks against measurements follow, for r²SCAN+rVV10. The dopant's share past which rock salt is lower than wurtzite, against where it first appears in films: 33% off on 4 values (mark 25%). This missed our marks. It's 49% against 35 to 40% in AlScN, 37% against 58% in ZnMgO, and 19% against 30% in AlCrN."], "members": [{"member": "n = 0 (Al36Sc12N48)", "r²SCAN+rVV10": 157.7, "r²SCAN": 202.4, "PBEsol": 74.5, "LDA": 53.4, "HSE06": 160.3}, {"member": "n = 1 (Al35Sc12SiCN47)", "r²SCAN+rVV10": 183.3, "r²SCAN": 227.7, "PBEsol": 97.0, "LDA": 76.4, "HSE06": 185.8}, {"member": "n = 2 (Al34Sc12Si2C2N46)", "r²SCAN+rVV10": 208.2, "r²SCAN": 252.0, "PBEsol": 119.8, "LDA": 100.1, "HSE06": 210.2}, {"member": "n = 4 (Al32Sc12Si4C4N44)", "r²SCAN+rVV10": 259.7, "r²SCAN": 302.0, "PBEsol": 167.6, "LDA": 150.1, "HSE06": 261.6}], "agreement": {"margin": 2.0, "all methods": {"on_each_member's_sign": {"agree": 4, "disagree": 0}, "on_each_pair's_order": {"agree": 6, "disagree": 0}}, "r²SCAN against r²SCAN+rVV10": {"on_each_member's_sign": {"agree": 4, "disagree": 0}, "on_each_pair's_order": {"agree": 6, "disagree": 0}, "mean_difference": 43.8, "mean_absolute_difference_as_percent_of_the_mean_size": 21.7, "mean_absolute_difference_in_changes_between_members_as_percent_of_their_mean_size": 2.4}, "PBEsol against r²SCAN+rVV10": {"on_each_member's_sign": {"agree": 4, "disagree": 0}, "on_each_pair's_order": {"agree": 6, "disagree": 0}, "mean_difference": -87.5, "mean_absolute_difference_as_percent_of_the_mean_size": 43.3, "mean_absolute_difference_in_changes_between_members_as_percent_of_their_mean_size": 8.7}, "LDA against r²SCAN+rVV10": {"on_each_member's_sign": {"agree": 4, "disagree": 0}, "on_each_pair's_order": {"agree": 6, "disagree": 0}, "mean_difference": -107.0, "mean_absolute_difference_as_percent_of_the_mean_size": 53.0, "mean_absolute_difference_in_changes_between_members_as_percent_of_their_mean_size": 5.2}, "HSE06 against r²SCAN+rVV10": {"on_each_member's_sign": {"agree": 4, "disagree": 0}, "on_each_pair's_order": {"agree": 6, "disagree": 0}, "mean_difference": 2.25, "mean_absolute_difference_as_percent_of_the_mean_size": 1.1, "mean_absolute_difference_in_changes_between_members_as_percent_of_their_mean_size": 0.8}}}, {"quantity": "the wurtzite phase's gap, in eV", "methods_and_checks": ["DFT, from structures that the learned potential PET-MAD proposed. Each semilocal functional has its own relaxations, and any other method is a single point on those of r²SCAN+rVV10. The gap counts a defect's level. The nearest checks against measurements follow. The HSE06 gap, against AlScN, AlBN, AlYN and ZnMgO films: 12% off on 13 values (mark 10%); the changes are 39% off; 7 of 8 go the right way. This missed our marks."], "members": [{"member": "n = 0 (Al36Sc12N48)", "r²SCAN+rVV10": 3.93, "r²SCAN": 3.97, "PBEsol": 3.43, "LDA": 3.4, "HSE06": 4.81}, {"member": "n = 1 (Al35Sc12SiCN47)", "r²SCAN+rVV10": 3.34, "r²SCAN": 3.36, "PBEsol": 2.93, "LDA": 2.89, "HSE06": 4.16}, {"member": "n = 2 (Al34Sc12Si2C2N46)", "r²SCAN+rVV10": 3.31, "r²SCAN": 3.33, "PBEsol": 2.9, "LDA": 2.86, "HSE06": 4.15}, {"member": "n = 4 (Al32Sc12Si4C4N44)", "r²SCAN+rVV10": 2.82, "r²SCAN": 2.85, "PBEsol": 2.43, "LDA": 2.39, "HSE06": 3.61}], "agreement": {"margin": 0.03, "all methods": {"on_each_member's_sign": {"agree": 4, "disagree": 0}, "on_each_pair's_order": {"agree": 5, "disagree": 0, "too_close_to_tell": 1}}, "r²SCAN against r²SCAN+rVV10": {"on_each_member's_sign": {"agree": 4, "disagree": 0}, "on_each_pair's_order": {"agree": 5, "disagree": 0, "too_close_to_tell": 1}, "mean_difference": 0.0275, "mean_absolute_difference_as_percent_of_the_mean_size": 0.8, "mean_absolute_difference_in_changes_between_members_as_percent_of_their_mean_size": 2.1}, "PBEsol against r²SCAN+rVV10": {"on_each_member's_sign": {"agree": 4, "disagree": 0}, "on_each_pair's_order": {"agree": 5, "disagree": 0, "too_close_to_tell": 1}, "mean_difference": -0.427, "mean_absolute_difference_as_percent_of_the_mean_size": 12.8, "mean_absolute_difference_in_changes_between_members_as_percent_of_their_mean_size": 9.8}, "LDA against r²SCAN+rVV10": {"on_each_member's_sign": {"agree": 4, "disagree": 0}, "on_each_pair's_order": {"agree": 5, "disagree": 0, "too_close_to_tell": 1}, "mean_difference": -0.465, "mean_absolute_difference_as_percent_of_the_mean_size": 13.9, "mean_absolute_difference_in_changes_between_members_as_percent_of_their_mean_size": 8.9}, "HSE06 against r²SCAN+rVV10": {"on_each_member's_sign": {"agree": 4, "disagree": 0}, "on_each_pair's_order": {"agree": 5, "disagree": 0, "too_close_to_tell": 1}, "mean_difference": 0.833, "mean_absolute_difference_as_percent_of_the_mean_size": 24.9, "mean_absolute_difference_in_changes_between_members_as_percent_of_their_mean_size": 8.6}}}, {"quantity": "the barrier to uniform reversal by the layered hexagonal structure, in meV per formula unit", "methods_and_checks": ["DFT, from structures that the learned potential PET-MAD proposed. Each semilocal functional has its own relaxations, and any other method is a single point on those of r²SCAN+rVV10. A barrier is its top over the starting state, so it leaves out the larger climb from any lower structure on the way. Barriers have no measured values. The nearest checks against measurements follow, for r²SCAN+rVV10. The steepest slope of a uniform reversal's energy against its polarisation, in stress-free cells, against alloy films' coercive fields: 4.0 times as large on 9 values (mark 50%). This missed our marks. In clamped AlScN it's 6 times. Films switch by nuclei and moving walls. That slope's relative changes, against those of coercive fields: the changes are 39% off; 12 of 14 go the right way. This met our marks."], "members": [{"member": "n = 0 (Al36Sc12N48)", "r²SCAN+rVV10": 117.4, "r²SCAN": 126.8, "PBEsol": 85.4, "LDA": 79.8, "HSE06": 115.3}, {"member": "n = 1 (Al35Sc12SiCN47)", "r²SCAN+rVV10": 131.4, "r²SCAN": 140.8, "PBEsol": 97.0, "LDA": 91.6, "HSE06": 129.1}, {"member": "n = 2 (Al34Sc12Si2C2N46)", "r²SCAN+rVV10": 149.3, "r²SCAN": 158.3, "PBEsol": 113.2, "LDA": 108.6, "HSE06": 146.7}, {"member": "n = 4 (Al32Sc12Si4C4N44)", "r²SCAN+rVV10": 172.2, "r²SCAN": 181.5, "PBEsol": 133.3, "LDA": 128.7, "HSE06": 170.3}], "agreement": {"margin": 2.0, "all methods": {"on_each_member's_sign": {"agree": 4, "disagree": 0}, "on_each_pair's_order": {"agree": 6, "disagree": 0}}, "r²SCAN against r²SCAN+rVV10": {"on_each_member's_sign": {"agree": 4, "disagree": 0}, "on_each_pair's_order": {"agree": 6, "disagree": 0}, "mean_difference": 9.28, "mean_absolute_difference_as_percent_of_the_mean_size": 6.5, "mean_absolute_difference_in_changes_between_members_as_percent_of_their_mean_size": 0.7}, "PBEsol against r²SCAN+rVV10": {"on_each_member's_sign": {"agree": 4, "disagree": 0}, "on_each_pair's_order": {"agree": 6, "disagree": 0}, "mean_difference": -35.3, "mean_absolute_difference_as_percent_of_the_mean_size": 24.8, "mean_absolute_difference_in_changes_between_members_as_percent_of_their_mean_size": 12.3}, "LDA against r²SCAN+rVV10": {"on_each_member's_sign": {"agree": 4, "disagree": 0}, "on_each_pair's_order": {"agree": 6, "disagree": 0}, "mean_difference": -40.4, "mean_absolute_difference_as_percent_of_the_mean_size": 28.3, "mean_absolute_difference_in_changes_between_members_as_percent_of_their_mean_size": 10.2}, "HSE06 against r²SCAN+rVV10": {"on_each_member's_sign": {"agree": 4, "disagree": 0}, "on_each_pair's_order": {"agree": 6, "disagree": 0}, "mean_difference": -2.23, "mean_absolute_difference_as_percent_of_the_mean_size": 1.6, "mean_absolute_difference_in_changes_between_members_as_percent_of_their_mean_size": 1.3}}}, {"quantity": "the barrier on the lowest free path found, in meV per formula unit", "methods_and_checks": ["DFT, from structures that the learned potential PET-MAD proposed. Each semilocal functional has its own relaxations, and any other method is a single point on those of r²SCAN+rVV10. A barrier is its top over the starting state, so it leaves out the larger climb from any lower structure on the way. On a free path the rows of atoms needn't reverse in step, so its barrier depends on the cell's size. The main method is r²SCAN+rVV10. The other methods have only the saddle that is highest in the main one. Barriers have no measured values. The nearest checks against measurements follow, for r²SCAN+rVV10. The steepest slope of a uniform reversal's energy against its polarisation, in stress-free cells, against alloy films' coercive fields: 4.0 times as large on 9 values (mark 50%). This missed our marks. In clamped AlScN it's 6 times. Films switch by nuclei and moving walls. That slope's relative changes, against those of coercive fields: the changes are 39% off; 12 of 14 go the right way. This met our marks."], "members": [{"member": "n = 0 (Al36Sc12N48)", "r²SCAN+rVV10": 75.2, "r²SCAN": 73.2, "PBEsol": 71.4, "LDA": 73.4, "HSE06": 72.3}, {"member": "n = 1 (Al35Sc12SiCN47)", "r²SCAN+rVV10": 77.5, "r²SCAN": 75.9, "PBEsol": 72.5, "LDA": 73.6, "HSE06": 74.4}, {"member": "n = 2 (Al34Sc12Si2C2N46)", "r²SCAN+rVV10": 86.7, "r²SCAN": 83.8, "PBEsol": 82.6, "LDA": 85.0, "HSE06": 82.8}, {"member": "n = 4 (Al32Sc12Si4C4N44)", "r²SCAN+rVV10": 85.4, "r²SCAN": 83.1, "PBEsol": 80.5, "LDA": 82.7, "HSE06": 82.7}], "agreement": {"margin": 2.0, "all methods": {"on_each_member's_sign": {"agree": 4, "disagree": 0}, "on_each_pair's_order": {"agree": 4, "disagree": 0, "too_close_to_tell": 2}}, "r²SCAN against r²SCAN+rVV10": {"on_each_member's_sign": {"agree": 4, "disagree": 0}, "on_each_pair's_order": {"agree": 5, "disagree": 0, "too_close_to_tell": 1}, "mean_difference": -2.2, "mean_absolute_difference_as_percent_of_the_mean_size": 2.7, "mean_absolute_difference_in_changes_between_members_as_percent_of_their_mean_size": 9.9}, "PBEsol against r²SCAN+rVV10": {"on_each_member's_sign": {"agree": 4, "disagree": 0}, "on_each_pair's_order": {"agree": 4, "disagree": 0, "too_close_to_tell": 2}, "mean_difference": -4.45, "mean_absolute_difference_as_percent_of_the_mean_size": 5.5, "mean_absolute_difference_in_changes_between_members_as_percent_of_their_mean_size": 10.4}, "LDA against r²SCAN+rVV10": {"on_each_member's_sign": {"agree": 4, "disagree": 0}, "on_each_pair's_order": {"agree": 4, "disagree": 0, "too_close_to_tell": 2}, "mean_difference": -2.53, "mean_absolute_difference_as_percent_of_the_mean_size": 3.1, "mean_absolute_difference_in_changes_between_members_as_percent_of_their_mean_size": 17.7}, "HSE06 against r²SCAN+rVV10": {"on_each_member's_sign": {"agree": 4, "disagree": 0}, "on_each_pair's_order": {"agree": 5, "disagree": 0, "too_close_to_tell": 1}, "mean_difference": -3.15, "mean_absolute_difference_as_percent_of_the_mean_size": 3.9, "mean_absolute_difference_in_changes_between_members_as_percent_of_their_mean_size": 9.0}}}, {"quantity": "the polarisation that reverses by the layered hexagonal structure, in μC/cm²", "methods_and_checks": ["DFT, from structures that the learned potential PET-MAD proposed. Each semilocal functional has its own relaxations, and any other method is a single point on those of r²SCAN+rVV10. The nearest checks against measurements follow, for r²SCAN+rVV10. The polarisation, against the remanent one of AlScN, AlBN, AlYN, AlGdN, GaScN and ZnMgO films: 7% off on 15 values (mark 10%); the changes are 37% off; 6 of 6 go the right way. This met our marks."], "members": [{"member": "n = 0 (Al36Sc12N48)", "r²SCAN+rVV10": 116.9, "r²SCAN": 117.3, "PBEsol": 115.6, "LDA": 116.6}, {"member": "n = 1 (Al35Sc12SiCN47)", "r²SCAN+rVV10": 117.7, "r²SCAN": 118.0, "PBEsol": 116.3, "LDA": 117.3}, {"member": "n = 2 (Al34Sc12Si2C2N46)", "r²SCAN+rVV10": 118.4, "r²SCAN": 118.8, "PBEsol": 117.0, "LDA": 117.9}, {"member": "n = 4 (Al32Sc12Si4C4N44)", "r²SCAN+rVV10": 118.2, "r²SCAN": 118.6, "PBEsol": 116.7, "LDA": 117.7}], "agreement": {"margin": 0.3, "all methods": {"on_each_member's_sign": {"agree": 4, "disagree": 0}, "on_each_pair's_order": {"agree": 5, "disagree": 0, "too_close_to_tell": 1}}, "r²SCAN against r²SCAN+rVV10": {"on_each_member's_sign": {"agree": 4, "disagree": 0}, "on_each_pair's_order": {"agree": 5, "disagree": 0, "too_close_to_tell": 1}, "mean_difference": 0.375, "mean_absolute_difference_as_percent_of_the_mean_size": 0.3, "mean_absolute_difference_in_changes_between_members_as_percent_of_their_mean_size": 6.0}, "PBEsol against r²SCAN+rVV10": {"on_each_member's_sign": {"agree": 4, "disagree": 0}, "on_each_pair's_order": {"agree": 5, "disagree": 0, "too_close_to_tell": 1}, "mean_difference": -1.4, "mean_absolute_difference_as_percent_of_the_mean_size": 1.2, "mean_absolute_difference_in_changes_between_members_as_percent_of_their_mean_size": 12.0}, "LDA against r²SCAN+rVV10": {"on_each_member's_sign": {"agree": 4, "disagree": 0}, "on_each_pair's_order": {"agree": 5, "disagree": 0, "too_close_to_tell": 1}, "mean_difference": -0.425, "mean_absolute_difference_as_percent_of_the_mean_size": 0.4, "mean_absolute_difference_in_changes_between_members_as_percent_of_their_mean_size": 14.0}}}]}